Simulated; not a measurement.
{"formula": "MgSn(BO3)2", "space_group": "R-3", "property": "point defect", "of": {"defect": "Fe on Sn's site"}, "method": {"name": "r²SCAN supercell at one k-point, searched from several starting structures in PBEsol, corrected for its size, and set against HSE06's band edges", "program": "VASP 6.6.1, with our DFT code for the band edges and the permittivity, and pydefect 0.10.1 for the correction", "known_error": "Twenty-nine levels of Ti to Cu, nearly all in tetrahedral semiconductors, were 0.2 eV from measured ones on average, but both in gaps of over 3.5 eV were 0.8 too high; formation energies were 0.5 eV off for Schottky and Frenkel pairs, nearly all in halides, and a like calculation of neutral oxygen vacancies was 0.8 eV off."}, "notes": ["Charges from +4 to −4 were calculated, in a supercell of 110 atoms whose images lie 10.3 Å apart. There, at one mean-value k-point, away from Γ, VASP relaxed 44 defect structures with PBEsol, and then, with r²SCAN, the best at each charge that the defect held. A relaxation stops, often at its first step in the second functional, once it is predicted to gain under 4 meV more in the first or 8 meV in the second, and that gain is counted. One that runs out of steps may have up to 50 meV left. The size correction (after Kumagai and Oba) uses a static permittivity of 7.4 to 8.4 by axis.", "Only the nearest neighbours are listed, so longer bonds may be left out.", "The remaining notes are on the crystal's structure and ground state.", "The gap in r²SCAN is typically 20 to 30% too narrow, by our tests."], "caution": "Some of these results are doubtful; see the notes after them.", "values": {"stable_charges": null, "transition_levels": null, "formation_energy_with_fermi_level_at_valence_band_top_eV": null, "formation_energy_with_fermi_level_in_mid_gap_eV": null}, "structure": {"cell": {"a": 4.715, "c": 14.937}, "sites": [["Mg", "3a", 0, 0, 0], ["Sn", "3b", 0, 0, 0.5], ["B", "6c", 0, 0, 0.248], ["O", "18f", 0.0024, 0.2932, 0.2485]], "relaxed_in": "r²SCAN", "starting_structure": "a calculated one from the Materials Project"}, "ground_state": {"method": "r²SCAN", "program": "our DFT code", "energy_above_hull_meV_per_atom": 0, "magnetic_order": "none"}, "notes_on_the_results": {"notes": ["The band edges are HSE06's, by our DFT code, 5.8 eV apart. Aligned by the mean electrostatic potential, HSE06's valence-band top lies 0.89 eV below r²SCAN's, and its conduction-band bottom 0.25 eV above r²SCAN's, whose gap is 4.70 eV with the supercell's settings. These values leave out spin–orbit coupling, which hardly changes the ground state's gap. Unless it is said below, a deep level stays put while those edges move, so its depth changes by that edge's shift.", "The defect's levels aren't settled, since at a charge of +4, −2, −3 and −4 a run didn't finish or didn't settle.", "The study goes on without counting those runs of the defect, so none of the numbers below is settled. That leaves no calculated state at a charge of +4 and −3, though one there may be stable. It may lie far lower, so any formation energy below may be far too high, and any charge beyond those that were calculated is a guess. As the Fermi level rises through the gap, the defect's charge goes from +1 to 0, then −1, then −4. (+1/0) lies 1.61 eV above the valence-band top and 4.23 eV below the conduction-band bottom. (0/−1) lies 2.00 eV above the valence-band top and 3.84 eV below the conduction-band bottom. (−1/−4) isn't settled: at a charge of −3, a state that holds its hole may be missing. Whatever that state's energy, the charges −2 and −4 cross 5.48 eV above the valence-band top and 0.36 eV below the conduction-band bottom. The charge of −1 may not be stable at all, since the state at a charge of −3 may lie lower.", "At a charge of −1, with five unpaired electrons and 86% of the atoms' spin on one Fe, it has 6 O at 2.05 Å, where Sn had 6 O at 2.07 Å. At a charge of 0, with four unpaired electrons and 88% of the atoms' spin on one Fe, it has 6 O at 1.91 to 2.05 Å, where Sn had 6 O at 2.07 Å. At a charge of −4, with four unpaired electrons and 94% of the atoms' spin on one Fe, it has 6 O at 2.09 to 2.15 Å, where Sn had 6 O at 2.07 Å. At a charge of +1, with three unpaired electrons and 86% of the atoms' spin on one Fe, it has 6 O at 1.90 Å, where Sn had 6 O at 2.07 Å.", "Formation energy, not settled: 0.67 eV with the Fermi level in mid-gap (−0.02 eV at the valence-band top and −2.59 eV at the conduction-band bottom), under the conditions of growth that favour the defect most, with chemical potentials, counted from the elements at 0 K, of −2.57 eV for Fe and −3.63 eV for Sn, in equilibrium with O₂ gas at 1000 K and 1 bar, solid Mg₂B₂O₅ from the Materials Project, solid MgB₄O₇ from the Materials Project and solid Fe₂O₃ from the Materials Project. Where the energy is below zero, the defect would form until it had moved the Fermi level.", "At a charge of 0 the defect can capture an electron from the conduction-band bottom, which frees 3.84 eV. Its luminescence isn't settled, since its levels aren't, so these numbers are only for information. The atoms then move, by 1.4 amu^½ Å in mass-weighted distance, and give 0.95 eV to phonons, so the emission peaks at 2.89 eV. Of that relaxation, 0.36 eV is the correction for the cell's size, mostly for the ions' polarisation beyond it. The motion and its forces are only those within the cell. By the forces that set off that motion, the phonons' mean energy is 99 meV, and so the Huang–Rhys factor is 9.6. That makes the band 0.72 eV wide at half its height in the cold, and 0.74 eV at 300 K. The two states' parabolas cross 2.2 eV up, which is the classical barrier to capture without light. Any error in HSE06's gap passes into these energies.", "At a charge of −2, −3 and −4 at least one starting structure didn't settle, or rearranged the whole cell, and is left out. Where Fe has a partly filled d or f shell, its levels are less sure, since r²SCAN misplaces such a shell. The spin isn't settled, since with two unpaired electrons the charge of 0 lies only about 0.09 eV higher than with four. At a charge of +2 a state with four unpaired electrons lay lowest in PBEsol, but had some of its charge in a band. So the one that was kept, with no unpaired electrons, may be an excited state, and that charge more stable than it seems.", "These further numbers aren't settled. By r²SCAN's own states, at +2, +1, 0, −1, −2 and −4, (−1/−4) lies 0.11 eV below the conduction-band bottom."]}, "run_times": {"this_property": ["Our DFT code, r²SCAN single point (10 atoms, 100 k-points): 6 s on 4 vCPUs (AMD EPYC).", "Our DFT code, HSE06 single point with band energies (10 atoms, 4×4×4 k-mesh, bands at 1 k-point): 15 s on 16 vCPUs (AMD EPYC).", "Our DFT code, r²SCAN single point with band energies (10 atoms, 200 k-points, bands at 4 k-points): 8 s on 4 vCPUs (AMD EPYC).", "Our DFT code, r²SCAN DFPT Γ-point phonons, permittivity and Born charges with their ground state (10 atoms, 100 k-points, further k-points of its own for the field's response): 16 s on 16 vCPUs (AMD EPYC).", "pydefect, finite-size charge corrections, 43 runs: 2 to 4 s each on 4 vCPUs, summing to 2.0 min.", "Its runs, timed or not, include those on the perfect crystal, and any on an element, but not those behind its hull of competing phases."]}}